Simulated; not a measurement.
{"formula": "MnAuZn4", "space_group": "P6/mmm", "property": "plasma frequency and Fermi velocity", "method": {"name": "r²SCAN", "program": "The DFT code and BoltzTraP2 26.3.1", "known_error": "In our tests on 28 metals, its plasma frequencies missed the measured ones by 13% in the median and were mostly too high, most of all in the magnets Fe and FeSn, at 1.7 and 2.6 times the measured."}, "notes": ["BoltzTraP2 interpolated the bands from 240 irreducible k-points. The sums over the Fermi surface are at 300 K, without spin–orbit coupling. The plasma frequency is Drude's, unscreened. All electrons are taken to have one mean free path λ, which isn't calculated. Correlations that make electrons heavier are left out.", "These are the figures of the magnetic order that is given, and can change much with that order.", "The remaining notes are on the crystal's structure and ground state.", "r²SCAN can give a metal moments that are too large, or that the real one lacks, and can choose the wrong order."], "caution": "The crystal's structure or ground state is in some doubt; see the notes after the results.", "structure": {"cell": {"a": 4.325, "c": 5.419}, "sites": [["Mn", "1a", 0, 0, 0], ["Au", "1b", 0, 0, 0.5], ["Zn", "4h", "1/3", "2/3", 0.2431]], "relaxed_in": "r²SCAN", "starting_structure": "a calculated one from the Alexandria database"}, "values": {"plasma_frequency_eV": 5.58, "rms_fermi_velocity_1e5_m_per_s": 8.49, "resistivity_times_mean_free_path_1e-16_ohm_m2": 13.8, "lowest_plasma_frequency_eV": 5.03, "highest_plasma_frequency_eV": 5.84, "resistivity_times_mean_free_path_along_best_axis_1e-16_ohm_m2": 12.8, "resistivity_times_mean_free_path_along_worst_axis_1e-16_ohm_m2": 16.3}, "ground_state": {"method": "r²SCAN", "program": "dft", "energy_above_hull_meV_per_atom": 36, "magnetic_order": "antiferromagnetic", "kind_of_order_is_decided_in_this_method": false}, "notes_on_the_results": {"notes": ["The plasma frequency is 5.84 eV in the ab plane and 5.03 along c, with a root mean square of 5.58. On their own k-mesh, these sums have 0.24 states per eV and atom at the Fermi level.", "The resistivity times λ is 12.8 × 10⁻¹⁶ Ω m² in the ab plane and 16.3 along c, with a harmonic mean of 13.8.", "The remaining notes are on the crystal's structure and ground state.", "The magnetic order is undecided, since the lowest states are too close to rank with confidence."]}, "run_times": {"this_property": ["r²SCAN single point with band energies, 5 runs (12 atoms, 720 k-points, spin-polarised): from 21 s (bands at 108 k-points) to 44 s (bands at 320 k-points) on 16 vCPUs, summing to 2.4 min.", "BoltzTraP2, band interpolation and Boltzmann transport, 3 runs (12 atoms): from 12 s (14 bands, 48 irreducible k-points) to 15 s (16 bands, 240 irreducible k-points) on 4 vCPUs (AMD EPYC), summing to 41 s.", "Together these used 42 vCPU-minutes."]}}